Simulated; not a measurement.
{"formula": "K2CuIn3Se6", "space_group": "C2/c", "property": "relaxed structure and ground state", "method": {"name": "rVV10", "program": "VASP 6.6.1", "in_general": "The crystal is relaxed with density functional theory in VASP, a plane-wave PAW code, using rVV10, a nonlocal van der Waals functional, with spin. DFT starts from a learned potential's guess (PET-MAD or PET-OMat) where that lies near the starting structure, and from the starting structure too where the guess goes far. A few collinear magnetic orders are tried wherever a moment survives, and the relaxation keeps the starting symmetry unless such an order lowers it. All this is at 0 K, for perfectly ordered crystals, without zero-point energy, spin–orbit coupling or a Hubbard U. VASP gives the energies, forces and stresses, and our own optimiser moves the atoms and the cell, with the stress corrected for the finite cutoff."}, "structure": {"cell": {"a": 11.646, "b": 11.652, "c": 21.557, "beta": 97.94}, "sites": [["K", "8f", 0.0646, 0.1714, 0.0828], ["K", "8f", 0.1495, 0.457, 0.4173], ["Cu", "8f", 0.2497, 0.1852, 0.75], ["In", "4e", 0, 0.0632, 0.25], ["In", "4e", 0, 0.5658, 0.25], ["In", "8f", 0.0353, 0.1855, 0.8871], ["In", "8f", 0.2147, 0.4355, 0.6125], ["Se", "8f", 0.053, 0.3271, 0.5362], ["Se", "8f", 0.103, 0.421, 0.1783], ["Se", "8f", 0.1262, 0.0575, 0.679], ["Se", "8f", 0.1398, 0.2079, 0.3218], ["Se", "8f", 0.1627, 0.3135, 0.8209], ["Se", "8f", 0.1632, 0.0443, 0.9639]], "relaxed_in": "rVV10", "starting_structure": "a measured one from the Crystallography Open Database", "before_relaxation": {"space_group": "C2/c", "cell": {"a": 11.445, "b": 11.495, "c": 21.263, "beta": 97.68}, "sites": [["K", "8f", 0.0791, 0.1844, 0.0826], ["K", "8f", 0.1632, 0.4406, 0.4174], ["Cu", "8f", 0.2488, 0.1874, 0.75], ["In", "4e", 0, 0.061, 0.25], ["In", "4e", 0, 0.5635, 0.25], ["In", "8f", 0.0342, 0.1876, 0.8851], ["In", "8f", 0.2164, 0.4371, 0.6147], ["Se", "8f", 0.0756, 0.309, 0.5404], ["Se", "8f", 0.1019, 0.4243, 0.1793], ["Se", "8f", 0.1211, 0.058, 0.6795], ["Se", "8f", 0.137, 0.2011, 0.3208], ["Se", "8f", 0.1568, 0.3178, 0.8204], ["Se", "8f", 0.1812, 0.0665, 0.9599]]}}, "values": {"volume_Å3_per_atom": 30.18, "density_g_per_cm3": 4.4, "formation_energy_eV_per_atom": -0.728, "band_gap_eV": 0.45, "least_direct_gap_eV": 0.45, "magnetic_order": "none"}, "measured": ["Measured at an unlisted temperature: a = 11.445 Å, b = 11.495 Å, c = 21.263 Å and β = 97.68° (Ma et al., Inorganic Chemistry, 2003; COD 4313155). The relaxed volume is 4.5% larger. In the measured cell, the relaxed fractional coordinates put the farthest atom 0.35 Å from its measured place."], "notes_on_the_results": {"notes": ["Relaxed K₂CuIn₃Se₆: space group C2/c, 48 atoms in the primitive cell, 30.18 Å³ per atom, 4.40 g/cm³", "Neighbours: K1 and K2 have 7 Se at 3.28 to 3.69 Å. Cu has 4 Se (1 at 2.45, 1 at 2.46 and 2 at 2.48 Å) [CuSe₄ tetrahedron, angles 103 to 120°]. In1, In2 and In3 have 4 Se at 2.64 to 2.68 Å [InSe₄ tetrahedron, angles 102 to 116°]. In4 has 4 Se (2 at 2.64 and 2 at 2.65 Å) [InSe₄ tetrahedron, angles 104 to 116°]. Se1 and Se6 have 2 In at 2.64 Å (102° apart) and 3 K at 3.28 to 3.69 Å. Se2, Se3, Se4 and Se5 have 1 Cu at 2.45 to 2.48 Å, 2 In at 2.65 to 2.68 Å and 2 K at 3.37 to 3.56 Å. The shortest K–In distance is 3.99 Å.", "Formation energy: −0.728 eV per atom, from bcc K (space group Im-3m), fcc Cu (space group Fm-3m), fcc In (space group Fm-3m, not its usual form) and trigonal Se (space group P3_121).", "Magnetism: no moments survive from a start with parallel spins.", "Band gap (rVV10): 0.45 eV, direct, at Γ."]}, "run_times": {"this_calculation": ["The learned potential PET-MAD, first guess at the structure, which DFT may not use (48 atoms): 8 s on 4 vCPUs (AMD EPYC).", "VASP, rVV10 single point, 3 runs (48 atoms): from 11 min (9 k-points, spin-polarised, light settings) to 30 min (32 k-points) on 32 vCPUs (AMD EPYC), summing to 59 min.", "The learned potential PET-OMat, finite-difference Hessian to precondition DFT's relaxation, 2 runs (48 atoms): 15 to 23 s each on 4 vCPUs (AMD EPYC).", "VASP, rVV10 relaxation, 2 runs (48 atoms): 66 min (9 k-points, 10 steps) and 2.6 h (16 k-points, 7 steps) on 32 vCPUs.", "VASP, rVV10 single point with band energies (48 atoms, 16 k-points, bands at 56 k-points): 2.2 h on 32 vCPUs (Intel Xeon).", "Together these used 220 vCPU-hours."]}}